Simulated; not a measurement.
{"formula": "Ag3AuO2", "space_group": "R-3m", "property": "large polarons", "method": {"name": "r²SCAN, by Fröhlich's model and Feynman's solution of it, from the band masses, the Born charges and the vibrations at Γ", "program": "dft", "known_error": "In our tests on six simple semiconductors and halides, the electrons' coupling lay within 20% of the value that follows from measurements in five (listed by Devreese, arXiv:cond-mat/0004497) and was half of it in CuCl (whose measured phonon we took from memory), and holes, edges of d or f bands and compounds of Pb, Bi or Po weren't tested."}, "notes": ["Spin–orbit coupling is left out. Where an edge is made of the levels of Au, other than s levels, it can change that carrier's mass severalfold, and the other values change with the mass.", "Masses are in electron masses, at the polar phonons' energy from each band edge, and α is the Fröhlich coupling. The model leaves out short-range forces, which can trap a carrier whatever its α.", "Here k is in the reciprocal vectors of the cell that is given.", "The remaining notes are on the crystal's structure and ground state.", "r²SCAN puts Cu's and Ag's filled d levels too high, so such a compound's gap is typically 0.8 to 1.5 eV too narrow, and can close."], "caution": "Some of these results are doubtful; see the notes after them.", "values": {"electron_frohlich_coupling": null, "electron_polaron_binding_meV": null, "electron_polaron_mass_m_e": null, "hole_frohlich_coupling": null, "hole_polaron_binding_meV": null, "hole_polaron_mass_m_e": null, "mean_longitudinal_polar_phonon_meV": null}, "structure": {"cell": {"a": 7.059, "c": 7.408}, "sites": [["Ag", "9d", 0.5, 0, 0.5], ["Au", "3b", 0, 0, 0.5], ["O", "6c", 0, 0, 0.2296]], "relaxed_in": "r²SCAN", "starting_structure": "a calculated one, made by putting other elements into a structure from the Materials Project or the Crystallography Open Database and relaxing it with the learned potential PET-OMat"}, "ground_state": {"method": "r²SCAN", "program": "dft", "energy_above_hull_meV_per_atom": 21, "magnetic_order": "none"}, "notes_on_the_results": {"notes": ["A polar vibration is so soft that the coupling depends on small errors in the forces. The lowest polar one lies at 48 cm⁻¹, and its kinetic energy is 68% Ag and 32% Au. Adding (2.5 meV)² to the square of each vibration's energy changes the coupling by more than our limit of 8%.", "ε∞ is 7.03 and ε₀ is 8.98, and 1/ε∞ − 1/ε₀, as a mean over directions, is 0.0309. The longitudinal polar modes that screen most lie between 6 and 72 meV. One mean stands for them only roughly. Of all this, only ε∞ counts as a value.", "Electrons, at a point near k = (0.12, 0.03, 0): the conductivity mass is 1.0, and α uses ⟨√m⟩² = 1.2. Summed over the polar modes, α is 1.06, and with a mean phonon of 18 meV the length √(ħ/2mω) is 13.6 Å. The polaron is bound by 19.1 meV, and its mass is 1.3. With the band's anisotropy, the coupling is taken to add to the polaron's mass as α = 1.26 would in a round band. By direction and band, the masses run from about 0.61 to 3.6 or more, so one mass stands for them only roughly. None of these numbers for the electrons counts as a value, since they rest on that soft vibration.", "Holes, at Γ: the conductivity mass is 0.62, and α uses ⟨√m⟩² = 0.66, over 2 bands. Summed over the polar modes, α is 0.80, and with a mean phonon of 18 meV the length √(ħ/2mω) is 18.1 Å. The polaron is bound by 14.3 meV, and its mass is 0.71. By direction and band, the masses run from about 0.22 to 1.5 or more, so one mass stands for them only roughly. None of these numbers for the holes counts as a value, since they rest on that soft vibration.", "With so narrow a calculated gap, ε∞ and a light band's mass can be far off, and the polarons' values with them."]}, "run_times": {"this_property": ["r²SCAN DFPT Γ-point phonons, permittivity and Born charges with their ground state (6 atoms, 500 k-points, 10×10×10 k-mesh for the density and further k-points of its own for the field's response): 1.9 min on 16 vCPUs (Intel Xeon).", "r²SCAN single point with band energies (6 atoms, 250 k-points, bands at 393 k-points): 9 s on 16 vCPUs (Intel Xeon).", "r²SCAN single point with band energies, 2 runs (6 atoms, 250 k-points): 10 s (bands at 1 k-point) and 13 s (bands at 56 k-points) on 4 vCPUs (Intel Xeon).", "Together these used 35 vCPU-minutes."]}}